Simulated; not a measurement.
{"material": "amorphous Ti₀.₅Zr₀.₅O₁.₄₅N₀.₃₆ on GaN", "family": "amorphous insulators on GaN and silicon carbide", "design": {"channel": "GaN", "host": "Zr", "guest": "Ti", "share": 0.5, "nitrogen": 0.2}, "what": "one periodic stack of amorphous Ti₀.₅Zr₀.₅O₁.₄₅N₀.₃₆ and GaN(0001), with two interfaces", "formula": "Ga120Ti20Zr20H18N136O65", "method": "Quenched from the melt with the learned potential PET-MAD, and partly relaxed in r²SCAN with the channel's inner planes held. The barriers use this stack's line-up, HSE06 edges for the channel, and dielectric-dependent PBE0 edges for the vibrating glass. The channel is two mirrored halves, whose backs are capped with hydrogen and face each other across a gap.", "check_against_measurements": {"summary": "Barriers for holes were compared with 18 photoemission values from three groups, mostly of simple oxides on GaN. A change of insulator within one group's values was 0.63 eV off, against 1.03 eV for predicting no change, but among the metal oxides alone it was hardly better than predicting no change. Barriers for electrons failed the same check (1.6 eV off, no better than no change), and oxynitrides, the interface's own dipole and the other properties are unchecked.", "properties": {"barrier for holes": {"bar": "missed, with an error in a change of 0.63 eV, where 0.5 was allowed and predicting no change gives 1.03", "least_change_taken_as_resolved": "0.65 eV"}}, "failed": {"barrier for electrons": "an error in a change of 1.63 eV, against a bar of 0.50 and 1.60 for predicting no change"}}, "known_limit": "Against 12 measured cases on GaN and SiC, ten of this method's conduction edges were within about 0.8 eV, as often high as low. MgO's was about 3 eV too low, and that of an oxide of Al and Ti 1.5 eV too high. So a change in the barrier for electrons between insulators was no better than predicting none.", "caveats": ["By our own rule, a cell is partly crystallised if its cations' strongest Bragg peak is over half a perfect crystal's. Glassy ones have 0.15 to 0.4 of it, and some lie between.", "The hybrid's gaps of these glasses can miss those of real films by about 2 eV either way. Silica's is 9.9 eV against a measured 8.9 (Afanas'ev and Stesmans, 2000), and MgO's barriers on GaN are 2.3 eV for holes and 0.1 for electrons, against a measured 1.2 and 2.8 (Supardan and colleagues, 2019)."], "against_photoemission": "This very pair wasn't compared. In the check's TiO₂ on GaN, the insulator's conduction edge over the channel's valence edge is 0.53 eV above one group's measured value, and the barrier for holes is 0.34 eV above one group's measured value. In the check's ZrO₂ on GaN, the insulator's conduction edge over the channel's valence edge is 0.32 eV below one group's measured value, and the barrier for holes is 0.75 eV above one group's measured value. Nitrogen moves the valence edge, and this design may miss by another amount.", "quench_ps": 13.8, "partly_crystallised": false, "strongest_bragg_peak_of_the_cations": 0.234, "barriers_ev": {"electrons": 0.671, "holes": -0.009}, "r2scan_gap_at_one_k_point_ev": 2.259, "largest_force_left_ev_angstrom": 0.105, "structure_from_learned_potential": {"lattice_angstrom": [[9.567, 5.524, 0.0], [-9.567, 5.524, 0.0], [0.0, 0.0, 46.639]], "sites_fractional": [["Ga", 0.0049, 0.5065, 0.6014], ["Ga", 0.1697, 0.8408, 0.6008], ["Ga", 0.0051, 0.0064, 0.6008], ["Ga", 0.1718, 0.341, 0.603], ["Ga", 0.3341, 0.6726, 0.6008], ["Ga", 0.337, 0.1714, 0.6013], ["Ga", 0.5013, 0.5072, 0.6008], ["Ga", 0.6737, 0.8416, 0.6008], ["Ga", 0.5058, 0.0088, 0.6006], ["Ga", 0.672, 0.3429, 0.6023], ["Ga", 0.8363, 0.6753, 0.6024], ["Ga", 0.8415, 0.1745, 0.6003], ["N", 0.1695, 0.6741, 0.5873], ["N", 0.3399, 0.008, 0.587], ["N", 0.171, 0.1735, 0.5878], ["N", 0.335, 0.5064, 0.5875], ["N", 0.5044, 0.8399, 0.5882], ["N", 0.5045, 0.3401, 0.5885], ["N", 0.6687, 0.6719, 0.5876], ["N", 0.8385, 0.0064, 0.5873], ["N", 0.6729, 0.1761, 0.5881], ["N", 0.8376, 0.5082, 0.5887], ["N", 0.0012, 0.8384, 0.5876], ["N", 0.0064, 0.3404, 0.5874], ["Ga", 0.1669, 0.6676, 0.5457], ["Ga", 0.3342, 0.001, 0.5456], ["Ga", 0.1673, 0.1679, 0.546], ["Ga", 0.333, 0.5004, 0.5459], ["Ga", 0.5006, 0.8339, 0.546], ["Ga", 0.5005, 0.3339, 0.5462], ["Ga", 0.6671, 0.6671, 0.5459], ["Ga", 0.8342, 0.0009, 0.5455], ["Ga", 0.6674, 0.168, 0.546], ["Ga", 0.8337, 0.501, 0.5464], ["Ga", 0.9997, 0.8336, 0.5459], ["Ga", 0.0016, 0.3347, 0.5459], ["N", 0.0, 0.5, 0.5322], ["N", 0.1667, 0.8333, 0.5322], ["N", 0.0, 0.0, 0.5322], ["N", 0.1667, 0.3333, 0.5322], ["N", 0.3333, 0.6667, 0.5322], ["N", 0.3333, 0.1667, 0.5322], ["N", 0.5, 0.5, 0.5322], ["N", 0.6667, 0.8333, 0.5322], ["N", 0.5, 0.0, 0.5322], ["N", 0.6667, 0.3333, 0.5322], ["N", 0.8333, 0.6667, 0.5322], ["N", 0.8333, 0.1667, 0.5322], ["Ga", 0.0, 0.5, 0.4902], ["Ga", 0.1667, 0.8333, 0.4902], ["Ga", 0.0, 0.0, 0.4902], ["Ga", 0.1667, 0.3333, 0.4902], ["Ga", 0.3333, 0.6667, 0.4902], ["Ga", 0.3333, 0.1667, 0.4902], ["Ga", 0.5, 0.5, 0.4902], ["Ga", 0.6667, 0.8333, 0.4902], ["Ga", 0.5, 0.0, 0.4902], ["Ga", 0.6667, 0.3333, 0.4902], ["Ga", 0.8333, 0.6667, 0.4902], ["Ga", 0.8333, 0.1667, 0.4902], ["N", 0.1667, 0.6667, 0.4765], ["N", 0.3333, 1.0, 0.4765], ["N", 0.1667, 0.1667, 0.4765], ["N", 0.3333, 0.5, 0.4765], ["N", 0.5, 0.8333, 0.4765], ["N", 0.5, 0.3333, 0.4765], ["N", 0.6667, 0.6667, 0.4765], ["N", 0.8333, 1.0, 0.4765], ["N", 0.6667, 0.1667, 0.4765], ["N", 0.8333, 0.5, 0.4765], ["N", 0.0, 0.8333, 0.4765], ["N", 1.0, 0.3333, 0.4765], ["Ga", 0.1667, 0.6667, 0.4345], ["Ga", 0.3333, 1.0, 0.4345], ["Ga", 0.1667, 0.1667, 0.4345], ["Ga", 0.3333, 0.5, 0.4345], ["Ga", 0.5, 0.8333, 0.4345], ["Ga", 0.5, 0.3333, 0.4345], ["Ga", 0.6667, 0.6667, 0.4345], ["Ga", 0.8333, 1.0, 0.4345], ["Ga", 0.6667, 0.1667, 0.4345], ["Ga", 0.8333, 0.5, 0.4345], ["Ga", 0.0, 0.8333, 0.4345], ["Ga", 1.0, 0.3333, 0.4345], ["N", 0.0, 0.5, 0.4208], ["N", 0.1667, 0.8333, 0.4208], ["N", 0.0, 0.0, 0.4208], ["N", 0.1667, 0.3333, 0.4208], ["N", 0.3333, 0.6667, 0.4208], ["N", 0.3333, 0.1667, 0.4208], ["N", 0.5, 0.5, 0.4208], ["N", 0.6667, 0.8333, 0.4208], ["N", 0.5, 0.0, 0.4208], ["N", 0.6667, 0.3333, 0.4208], ["N", 0.8333, 0.6667, 0.4208], ["N", 0.8333, 0.1667, 0.4208], ["Ga", 0.0, 0.5, 0.3788], ["Ga", 0.1667, 0.8333, 0.3788], ["Ga", 0.0, 0.0, 0.3788], ["Ga", 0.1667, 0.3333, 0.3788], ["Ga", 0.3333, 0.6667, 0.3788], ["Ga", 0.3333, 0.1667, 0.3788], ["Ga", 0.5, 0.5, 0.3788], ["Ga", 0.6667, 0.8333, 0.3788], ["Ga", 0.5, 0.0, 0.3788], ["Ga", 0.6667, 0.3333, 0.3788], ["Ga", 0.8333, 0.6667, 0.3788], ["Ga", 0.8333, 0.1667, 0.3788], ["N", 0.1667, 0.6667, 0.3651], ["N", 0.3333, 1.0, 0.3651], ["N", 0.1667, 0.1667, 0.3651], ["N", 0.3333, 0.5, 0.3651], ["N", 0.5, 0.8333, 0.3651], ["N", 0.5, 0.3333, 0.3651], ["N", 0.6667, 0.6667, 0.3651], ["N", 0.8333, 1.0, 0.3651], ["N", 0.6667, 0.1667, 0.3651], ["N", 0.8333, 0.5, 0.3651], ["N", 0.0, 0.8333, 0.3651], ["N", 1.0, 0.3333, 0.3651], ["H", 0.3333, 1.0, 0.3432], ["H", 0.1667, 0.1667, 0.3432], ["H", 0.3333, 0.5, 0.3432], ["H", 0.5, 0.8333, 0.3432], ["H", 0.6667, 0.6667, 0.3432], ["H", 0.6667, 0.1667, 0.3432], ["H", 0.8333, 0.5, 0.3432], ["H", 0.0, 0.8333, 0.3432], ["H", 1.0, 0.3333, 0.3432], ["Ga", 0.9888, 0.4772, 0.9981], ["Ga", 0.158, 0.8254, 0.9984], ["Ga", 0.9966, 0.9995, 0.0021], ["Ga", 0.1691, 0.3324, 0.0034], ["Ga", 0.3282, 0.661, 0.0021], ["Ga", 0.3287, 0.1607, 0.0014], ["Ga", 0.4944, 0.4986, 0.999], ["Ga", 0.6619, 0.8377, 0.9974], ["Ga", 0.4929, 0.9954, 0.9993], ["Ga", 0.6599, 0.3271, 0.9972], ["Ga", 0.8302, 0.6678, 0.9988], ["Ga", 0.8407, 0.1846, 0.9995], ["N", 0.1544, 0.6552, 0.0124], ["N", 0.3257, 0.9915, 0.014], ["N", 0.1655, 0.1632, 0.015], ["N", 0.3343, 0.4994, 0.0153], ["N", 0.4958, 0.8315, 0.0134], ["N", 0.4981, 0.3329, 0.0126], ["N", 0.6638, 0.6688, 0.0121], ["N", 0.8286, 0.0056, 0.0119], ["N", 0.662, 0.1636, 0.0126], ["N", 0.8281, 0.4969, 0.0107], ["N", 0.9951, 0.8303, 0.0138], ["N", 0.0067, 0.3319, 0.0176], ["Ga", 0.1639, 0.6646, 0.0549], ["Ga", 0.3324, 0.9984, 0.0556], ["Ga", 0.1669, 0.1664, 0.0565], ["Ga", 0.334, 0.5003, 0.0565], ["Ga", 0.5002, 0.8338, 0.0554], ["Ga", 0.5006, 0.334, 0.055], ["Ga", 0.6664, 0.6673, 0.0547], ["Ga", 0.832, 0.001, 0.0549], ["Ga", 0.6662, 0.1664, 0.055], ["Ga", 0.8327, 0.4995, 0.0544], ["Ga", 0.9998, 0.8325, 0.0556], ["Ga", 0.0007, 0.3335, 0.0576], ["N", 0.0, 0.5, 0.0694], ["N", 0.1667, 0.8333, 0.0694], ["N", 0.0, 0.0, 0.0694], ["N", 0.1667, 0.3333, 0.0694], ["N", 0.3333, 0.6667, 0.0694], ["N", 0.3333, 0.1667, 0.0694], ["N", 0.5, 0.5, 0.0694], ["N", 0.6667, 0.8333, 0.0694], ["N", 0.5, 0.0, 0.0694], ["N", 0.6667, 0.3333, 0.0694], ["N", 0.8333, 0.6667, 0.0694], ["N", 0.8333, 0.1667, 0.0694], ["Ga", 0.0, 0.5, 0.1114], ["Ga", 0.1667, 0.8333, 0.1114], ["Ga", 0.0, 0.0, 0.1114], ["Ga", 0.1667, 0.3333, 0.1114], ["Ga", 0.3333, 0.6667, 0.1114], ["Ga", 0.3333, 0.1667, 0.1114], ["Ga", 0.5, 0.5, 0.1114], ["Ga", 0.6667, 0.8333, 0.1114], ["Ga", 0.5, 0.0, 0.1114], ["Ga", 0.6667, 0.3333, 0.1114], ["Ga", 0.8333, 0.6667, 0.1114], ["Ga", 0.8333, 0.1667, 0.1114], ["N", 0.1667, 0.6667, 0.1251], ["N", 0.3333, 1.0, 0.1251], ["N", 0.1667, 0.1667, 0.1251], ["N", 0.3333, 0.5, 0.1251], ["N", 0.5, 0.8333, 0.1251], ["N", 0.5, 0.3333, 0.1251], ["N", 0.6667, 0.6667, 0.1251], ["N", 0.8333, 1.0, 0.1251], ["N", 0.6667, 0.1667, 0.1251], ["N", 0.8333, 0.5, 0.1251], ["N", 0.0, 0.8333, 0.1251], ["N", 1.0, 0.3333, 0.1251], ["Ga", 0.1667, 0.6667, 0.1671], ["Ga", 0.3333, 1.0, 0.1671], ["Ga", 0.1667, 0.1667, 0.1671], ["Ga", 0.3333, 0.5, 0.1671], ["Ga", 0.5, 0.8333, 0.1671], ["Ga", 0.5, 0.3333, 0.1671], ["Ga", 0.6667, 0.6667, 0.1671], ["Ga", 0.8333, 1.0, 0.1671], ["Ga", 0.6667, 0.1667, 0.1671], ["Ga", 0.8333, 0.5, 0.1671], ["Ga", 0.0, 0.8333, 0.1671], ["Ga", 1.0, 0.3333, 0.1671], ["N", 0.0, 0.5, 0.1808], ["N", 0.1667, 0.8333, 0.1808], ["N", 0.0, 0.0, 0.1808], ["N", 0.1667, 0.3333, 0.1808], ["N", 0.3333, 0.6667, 0.1808], ["N", 0.3333, 0.1667, 0.1808], ["N", 0.5, 0.5, 0.1808], ["N", 0.6667, 0.8333, 0.1808], ["N", 0.5, 0.0, 0.1808], ["N", 0.6667, 0.3333, 0.1808], ["N", 0.8333, 0.6667, 0.1808], ["N", 0.8333, 0.1667, 0.1808], ["Ga", 0.0, 0.5, 0.2227], ["Ga", 0.1667, 0.8333, 0.2227], ["Ga", 0.0, 0.0, 0.2227], ["Ga", 0.1667, 0.3333, 0.2227], ["Ga", 0.3333, 0.6667, 0.2227], ["Ga", 0.3333, 0.1667, 0.2227], ["Ga", 0.5, 0.5, 0.2227], ["Ga", 0.6667, 0.8333, 0.2227], ["Ga", 0.5, 0.0, 0.2227], ["Ga", 0.6667, 0.3333, 0.2227], ["Ga", 0.8333, 0.6667, 0.2227], ["Ga", 0.8333, 0.1667, 0.2227], ["N", 0.1667, 0.6667, 0.2365], ["N", 0.3333, 1.0, 0.2365], ["N", 0.1667, 0.1667, 0.2365], ["N", 0.3333, 0.5, 0.2365], ["N", 0.5, 0.8333, 0.2365], ["N", 0.5, 0.3333, 0.2365], ["N", 0.6667, 0.6667, 0.2365], ["N", 0.8333, 1.0, 0.2365], ["N", 0.6667, 0.1667, 0.2365], ["N", 0.8333, 0.5, 0.2365], ["N", 0.0, 0.8333, 0.2365], ["N", 1.0, 0.3333, 0.2365], ["H", 0.3333, 1.0, 0.2583], ["H", 0.1667, 0.1667, 0.2583], ["H", 0.3333, 0.5, 0.2583], ["H", 0.5, 0.8333, 0.2583], ["H", 0.6667, 0.6667, 0.2583], ["H", 0.6667, 0.1667, 0.2583], ["H", 0.8333, 0.5, 0.2583], ["H", 0.0, 0.8333, 0.2583], ["H", 1.0, 0.3333, 0.2583], ["O", 0.6488, 0.8359, 0.9571], ["Ti", 0.3258, 0.2158, 0.8409], ["O", 0.3555, 0.4375, 0.7514], ["O", 0.0064, 0.0149, 0.6411], ["N", 0.1812, 0.3493, 0.644], ["O", 0.6366, 0.2885, 0.9565], ["O", 0.9415, 0.2919, 0.8591], ["O", 0.4803, 0.5159, 0.9594], ["O", 0.7681, 0.4955, 0.7942], ["O", 0.6778, 0.036, 0.7963], ["O", 0.875, 0.0336, 0.6875], ["N", 0.1408, 0.3412, 0.9094], ["Zr", 0.6757, 0.9541, 0.9094], ["Ti", 0.4571, 0.1449, 0.9384], ["Zr", 0.0057, 0.852, 0.9361], ["N", 0.1385, 0.8077, 0.9575], ["O", 0.3479, 0.8602, 0.8102], ["O", 0.4593, 0.3913, 0.857], ["Ti", 0.356, 0.9778, 0.8754], ["Ti", 0.8495, 0.1653, 0.7128], ["O", 0.179, 0.1762, 0.6828], ["Ti", 0.3457, 0.3274, 0.6636], ["N", 0.7166, 0.1833, 0.6946], ["Zr", 0.2016, 0.6729, 0.8306], ["O", 0.4649, 0.9809, 0.9594], ["O", 0.7056, 0.0102, 0.8664], ["Ti", 0.0685, 0.4364, 0.8913], ["Zr", 0.2605, 0.8277, 0.7677], ["Ti", 0.7927, 0.5877, 0.7605], ["N", 0.4858, 0.3973, 0.6908], ["Zr", 0.7344, 0.2209, 0.8708], ["O", 0.4647, 0.8335, 0.9059], ["Ti", 0.8532, 0.1714, 0.7793], ["O", 0.4502, 0.7296, 0.8484], ["O", 0.9669, 0.7492, 0.8988], ["O", 0.9855, 0.1584, 0.796], ["O", 0.9701, 0.89, 0.8342], ["O", 0.2715, 0.7948, 0.8673], ["O", 0.5193, 0.7742, 0.7934], ["Zr", 0.0502, 0.7253, 0.71], ["O", 0.701, 0.3651, 0.8537], ["N", 0.1954, 0.8825, 0.6396], ["N", 0.6853, 0.701, 0.6871], ["N", 0.431, 0.5571, 0.9065], ["Ti", 0.6955, 0.1858, 0.657], ["O", 0.0028, 0.6231, 0.8467], ["O", 0.335, 0.182, 0.6414], ["O", 0.4904, 0.5103, 0.641], ["N", 0.2101, 0.5142, 0.7996], ["O", 0.519, 0.066, 0.8529], ["Ti", 0.482, 0.5112, 0.7232], ["Ti", 0.4899, 0.4249, 0.8955], ["O", 0.6317, 0.1449, 0.9095], ["Ti", 0.366, 0.6652, 0.8846], ["O", 0.0286, 0.5095, 0.64], ["O", 0.1462, 0.8655, 0.7421], ["Ti", 0.2813, 0.4927, 0.9359], ["Zr", 0.8473, 0.5662, 0.8794], ["O", 0.0468, 0.0351, 0.9092], ["O", 0.8172, 0.6848, 0.6418], ["O", 0.869, 0.5695, 0.6919], ["Zr", 0.3013, 0.8001, 0.9382], ["Zr", 0.5189, 0.6938, 0.6645], ["O", 0.3537, 0.5588, 0.6946], ["Ti", 0.8333, 0.8429, 0.6682], ["O", 0.1841, 0.3345, 0.9634], ["Zr", 0.3482, 0.8742, 0.6645], ["N", 0.9058, 0.3263, 0.967], ["Ti", 0.4001, 0.5725, 0.7814], ["Ti", 0.3774, 0.7148, 0.7212], ["O", 0.4399, 0.2435, 0.811], ["Ti", 0.0303, 0.177, 0.6654], ["Zr", 0.0421, 0.4931, 0.7685], ["O", 0.4839, 0.8312, 0.6885], ["O", 0.6402, 0.5252, 0.7389], ["Zr", 0.6039, 0.4331, 0.822], ["O", 0.9413, 0.5788, 0.7439], ["O", 0.452, 0.8993, 0.7458], ["O", 0.0033, 0.0076, 0.9625], ["O", 0.6841, 0.3468, 0.6432], ["N", 0.5158, 0.7015, 0.7415], ["O", 0.7362, 0.8175, 0.9057], ["N", 0.2465, 0.0426, 0.86], ["Zr", 0.1468, 0.4954, 0.6678], ["O", 0.6727, 0.533, 0.9049], ["O", 0.3398, 0.6838, 0.6412], ["Zr", 0.0361, 0.1779, 0.9371], ["O", 0.4363, 0.259, 0.9106], ["O", 0.9362, 0.3007, 0.746], ["O", 0.3196, 0.6507, 0.9623], ["O", 0.8403, 0.1326, 0.9265], ["O", 0.8247, 0.6997, 0.9578], ["O", 0.7674, 0.0345, 0.7452], ["Zr", 0.0563, 0.0255, 0.8651], ["Zr", 0.6987, 0.519, 0.6721], ["N", 0.8752, 0.4067, 0.9025], ["O", 0.0032, 0.8583, 0.6856], ["O", 0.6853, 0.8418, 0.6408], ["O", 0.7559, 0.6163, 0.8443], ["O", 0.8609, 0.7522, 0.7771], ["N", 0.2209, 0.6479, 0.7464], ["O", 0.5256, 0.0265, 0.6413], ["O", 0.1925, 0.5164, 0.8587], ["O", 0.3393, 0.1515, 0.9622], ["O", 0.8455, 0.1805, 0.6401], ["Ti", 0.7901, 0.2868, 0.9353], ["O", 0.0858, 0.6852, 0.7944], ["Zr", 0.5461, 0.9174, 0.8295], ["Zr", 0.6455, 0.671, 0.9372], ["Zr", 0.9188, 0.712, 0.8169], ["O", 0.5046, 0.5248, 0.8017], ["O", 0.3289, 0.9811, 0.9145], ["O", 0.291, 0.9818, 0.6894], ["Zr", 0.0757, 0.3286, 0.8254], ["Ti", 0.1715, 0.9982, 0.665], ["N", 0.1566, 0.2111, 0.8424], ["Ti", 0.5965, 0.8826, 0.7611], ["N", 0.2109, 0.6022, 0.9125], ["O", 0.1937, 0.6911, 0.6888], ["O", 0.918, 0.3443, 0.7996], ["O", 0.0155, 0.3109, 0.6895]]}, "structure_after_r2scan": {"lattice_angstrom": [[9.567, 5.524, 0.0], [-9.567, 5.524, 0.0], [0.0, 0.0, 46.639]], "sites_fractional": [["Ga", 0.0044, 0.5043, 0.6019], ["Ga", 0.1696, 0.8385, 0.6014], ["Ga", 0.0046, 0.0044, 0.6009], ["Ga", 0.1712, 0.3387, 0.6031], ["Ga", 0.3334, 0.6702, 0.6011], ["Ga", 0.3365, 0.1692, 0.6013], ["Ga", 0.5013, 0.5047, 0.6009], ["Ga", 0.6726, 0.8389, 0.6011], ["Ga", 0.5045, 0.0061, 0.6011], ["Ga", 0.6716, 0.3402, 0.6025], ["Ga", 0.8357, 0.6729, 0.6024], ["Ga", 0.8409, 0.1721, 0.6005], ["N", 0.1691, 0.6717, 0.5875], ["N", 0.3394, 0.0059, 0.5872], ["N", 0.1709, 0.1717, 0.5879], ["N", 0.3351, 0.5047, 0.5877], ["N", 0.5037, 0.838, 0.5885], ["N", 0.5042, 0.3378, 0.5885], ["N", 0.6686, 0.6702, 0.5876], ["N", 0.8377, 0.0041, 0.5875], ["N", 0.6719, 0.1733, 0.5884], ["N", 0.8371, 0.5059, 0.5888], ["N", 0.0015, 0.8367, 0.5878], ["N", 0.0056, 0.3383, 0.5876], ["Ga", 0.1669, 0.6673, 0.546], ["Ga", 0.3341, 0.0008, 0.5458], ["Ga", 0.1672, 0.1677, 0.5461], ["Ga", 0.333, 0.5002, 0.546], ["Ga", 0.5004, 0.8338, 0.5462], ["Ga", 0.5007, 0.3338, 0.5462], ["Ga", 0.6671, 0.667, 0.5459], ["Ga", 0.834, 0.0004, 0.5457], ["Ga", 0.6673, 0.1678, 0.5461], ["Ga", 0.8341, 0.501, 0.5465], ["Ga", 1.0, 0.8335, 0.5461], ["Ga", 0.0015, 0.3343, 0.546], ["N", 0.0, 0.5, 0.5322], ["N", 0.1667, 0.8333, 0.5322], ["N", 0.0, 0.0, 0.5322], ["N", 0.1667, 0.3333, 0.5322], ["N", 0.3333, 0.6667, 0.5322], ["N", 0.3333, 0.1667, 0.5322], ["N", 0.5, 0.5, 0.5322], ["N", 0.6667, 0.8333, 0.5322], ["N", 0.5, 0.0, 0.5322], ["N", 0.6667, 0.3333, 0.5322], ["N", 0.8333, 0.6667, 0.5322], ["N", 0.8333, 0.1667, 0.5322], ["Ga", 0.0, 0.5, 0.4902], ["Ga", 0.1667, 0.8333, 0.4902], ["Ga", 0.0, 0.0, 0.4902], ["Ga", 0.1667, 0.3333, 0.4902], ["Ga", 0.3333, 0.6667, 0.4902], ["Ga", 0.3333, 0.1667, 0.4902], ["Ga", 0.5, 0.5, 0.4902], ["Ga", 0.6667, 0.8333, 0.4902], ["Ga", 0.5, 0.0, 0.4902], ["Ga", 0.6667, 0.3333, 0.4902], ["Ga", 0.8333, 0.6667, 0.4902], ["Ga", 0.8333, 0.1667, 0.4902], ["N", 0.1667, 0.6667, 0.4765], ["N", 0.3333, 1.0, 0.4765], ["N", 0.1667, 0.1667, 0.4765], ["N", 0.3333, 0.5, 0.4765], ["N", 0.5, 0.8333, 0.4765], ["N", 0.5, 0.3333, 0.4765], ["N", 0.6667, 0.6667, 0.4765], ["N", 0.8333, 1.0, 0.4765], ["N", 0.6667, 0.1667, 0.4765], ["N", 0.8333, 0.5, 0.4765], ["N", 0.0, 0.8333, 0.4765], ["N", 1.0, 0.3333, 0.4765], ["Ga", 0.1667, 0.6667, 0.4345], ["Ga", 0.3333, 1.0, 0.4345], ["Ga", 0.1667, 0.1667, 0.4345], ["Ga", 0.3333, 0.5, 0.4345], ["Ga", 0.5, 0.8333, 0.4345], ["Ga", 0.5, 0.3333, 0.4345], ["Ga", 0.6667, 0.6667, 0.4345], ["Ga", 0.8333, 1.0, 0.4345], ["Ga", 0.6667, 0.1667, 0.4345], ["Ga", 0.8333, 0.5, 0.4345], ["Ga", 0.0, 0.8333, 0.4345], ["Ga", 1.0, 0.3333, 0.4345], ["N", 0.0, 0.5, 0.4208], ["N", 0.1667, 0.8333, 0.4208], ["N", 0.0, 0.0, 0.4208], ["N", 0.1667, 0.3333, 0.4208], ["N", 0.3333, 0.6667, 0.4208], ["N", 0.3333, 0.1667, 0.4208], ["N", 0.5, 0.5, 0.4208], ["N", 0.6667, 0.8333, 0.4208], ["N", 0.5, 0.0, 0.4208], ["N", 0.6667, 0.3333, 0.4208], ["N", 0.8333, 0.6667, 0.4208], ["N", 0.8333, 0.1667, 0.4208], ["Ga", 0.0, 0.5, 0.3788], ["Ga", 0.1667, 0.8333, 0.3788], ["Ga", 0.0, 0.0, 0.3788], ["Ga", 0.1667, 0.3333, 0.3788], ["Ga", 0.3333, 0.6667, 0.3788], ["Ga", 0.3333, 0.1667, 0.3788], ["Ga", 0.5, 0.5, 0.3788], ["Ga", 0.6667, 0.8333, 0.3788], ["Ga", 0.5, 0.0, 0.3788], ["Ga", 0.6667, 0.3333, 0.3788], ["Ga", 0.8333, 0.6667, 0.3788], ["Ga", 0.8333, 0.1667, 0.3788], ["N", 0.1667, 0.6667, 0.3651], ["N", 0.3333, 1.0, 0.3651], ["N", 0.1667, 0.1667, 0.3651], ["N", 0.3333, 0.5, 0.3651], ["N", 0.5, 0.8333, 0.3651], ["N", 0.5, 0.3333, 0.3651], ["N", 0.6667, 0.6667, 0.3651], ["N", 0.8333, 1.0, 0.3651], ["N", 0.6667, 0.1667, 0.3651], ["N", 0.8333, 0.5, 0.3651], ["N", 0.0, 0.8333, 0.3651], ["N", 1.0, 0.3333, 0.3651], ["H", 0.3333, 1.0, 0.3432], ["H", 0.1667, 0.1667, 0.3432], ["H", 0.3333, 0.5, 0.3432], ["H", 0.5, 0.8333, 0.3432], ["H", 0.6667, 0.6667, 0.3432], ["H", 0.6667, 0.1667, 0.3432], ["H", 0.8333, 0.5, 0.3432], ["H", 0.0, 0.8333, 0.3432], ["H", 1.0, 0.3333, 0.3432], ["Ga", 0.9883, 0.4767, 0.9982], ["Ga", 0.1582, 0.8233, 0.9981], ["Ga", 0.9964, 0.9964, 0.0021], ["Ga", 0.1684, 0.3292, 0.0033], ["Ga", 0.3277, 0.6583, 0.0022], ["Ga", 0.329, 0.1585, 0.0013], ["Ga", 0.4942, 0.4966, 0.9995], ["Ga", 0.6614, 0.8346, 0.9975], ["Ga", 0.4923, 0.9922, 0.9995], ["Ga", 0.6599, 0.3239, 0.997], ["Ga", 0.8292, 0.6648, 0.9992], ["Ga", 0.8402, 0.1839, 0.9996], ["N", 0.1551, 0.6541, 0.0126], ["N", 0.3257, 0.9896, 0.014], ["N", 0.1655, 0.1605, 0.015], ["N", 0.3332, 0.4965, 0.0154], ["N", 0.4955, 0.8287, 0.0136], ["N", 0.4982, 0.3304, 0.0126], ["N", 0.6637, 0.667, 0.0125], ["N", 0.8289, 0.004, 0.0117], ["N", 0.661, 0.161, 0.0129], ["N", 0.8267, 0.4944, 0.0112], ["N", 0.9949, 0.8276, 0.0138], ["N", 0.0072, 0.3306, 0.0176], ["Ga", 0.1641, 0.6646, 0.0548], ["Ga", 0.3322, 0.998, 0.0555], ["Ga", 0.1668, 0.1661, 0.0564], ["Ga", 0.3336, 0.4997, 0.0565], ["Ga", 0.5002, 0.8334, 0.0554], ["Ga", 0.5006, 0.3335, 0.0549], ["Ga", 0.6664, 0.6672, 0.0548], ["Ga", 0.8319, 0.0011, 0.0547], ["Ga", 0.6657, 0.166, 0.055], ["Ga", 0.8324, 0.4991, 0.0544], ["Ga", 0.9999, 0.8321, 0.0556], ["Ga", 0.0009, 0.3335, 0.0575], ["N", 0.0, 0.5, 0.0694], ["N", 0.1667, 0.8333, 0.0694], ["N", 0.0, 0.0, 0.0694], ["N", 0.1667, 0.3333, 0.0694], ["N", 0.3333, 0.6667, 0.0694], ["N", 0.3333, 0.1667, 0.0694], ["N", 0.5, 0.5, 0.0694], ["N", 0.6667, 0.8333, 0.0694], ["N", 0.5, 0.0, 0.0694], ["N", 0.6667, 0.3333, 0.0694], ["N", 0.8333, 0.6667, 0.0694], ["N", 0.8333, 0.1667, 0.0694], ["Ga", 0.0, 0.5, 0.1114], ["Ga", 0.1667, 0.8333, 0.1114], ["Ga", 0.0, 0.0, 0.1114], ["Ga", 0.1667, 0.3333, 0.1114], ["Ga", 0.3333, 0.6667, 0.1114], ["Ga", 0.3333, 0.1667, 0.1114], ["Ga", 0.5, 0.5, 0.1114], ["Ga", 0.6667, 0.8333, 0.1114], ["Ga", 0.5, 0.0, 0.1114], ["Ga", 0.6667, 0.3333, 0.1114], ["Ga", 0.8333, 0.6667, 0.1114], ["Ga", 0.8333, 0.1667, 0.1114], ["N", 0.1667, 0.6667, 0.1251], ["N", 0.3333, 1.0, 0.1251], ["N", 0.1667, 0.1667, 0.1251], ["N", 0.3333, 0.5, 0.1251], ["N", 0.5, 0.8333, 0.1251], ["N", 0.5, 0.3333, 0.1251], ["N", 0.6667, 0.6667, 0.1251], ["N", 0.8333, 1.0, 0.1251], ["N", 0.6667, 0.1667, 0.1251], ["N", 0.8333, 0.5, 0.1251], ["N", 0.0, 0.8333, 0.1251], ["N", 1.0, 0.3333, 0.1251], ["Ga", 0.1667, 0.6667, 0.1671], ["Ga", 0.3333, 1.0, 0.1671], ["Ga", 0.1667, 0.1667, 0.1671], ["Ga", 0.3333, 0.5, 0.1671], ["Ga", 0.5, 0.8333, 0.1671], ["Ga", 0.5, 0.3333, 0.1671], ["Ga", 0.6667, 0.6667, 0.1671], ["Ga", 0.8333, 1.0, 0.1671], ["Ga", 0.6667, 0.1667, 0.1671], ["Ga", 0.8333, 0.5, 0.1671], ["Ga", 0.0, 0.8333, 0.1671], ["Ga", 1.0, 0.3333, 0.1671], ["N", 0.0, 0.5, 0.1808], ["N", 0.1667, 0.8333, 0.1808], ["N", 0.0, 0.0, 0.1808], ["N", 0.1667, 0.3333, 0.1808], ["N", 0.3333, 0.6667, 0.1808], ["N", 0.3333, 0.1667, 0.1808], ["N", 0.5, 0.5, 0.1808], ["N", 0.6667, 0.8333, 0.1808], ["N", 0.5, 0.0, 0.1808], ["N", 0.6667, 0.3333, 0.1808], ["N", 0.8333, 0.6667, 0.1808], ["N", 0.8333, 0.1667, 0.1808], ["Ga", 0.0, 0.5, 0.2227], ["Ga", 0.1667, 0.8333, 0.2227], ["Ga", 0.0, 0.0, 0.2227], ["Ga", 0.1667, 0.3333, 0.2227], ["Ga", 0.3333, 0.6667, 0.2227], ["Ga", 0.3333, 0.1667, 0.2227], ["Ga", 0.5, 0.5, 0.2227], ["Ga", 0.6667, 0.8333, 0.2227], ["Ga", 0.5, 0.0, 0.2227], ["Ga", 0.6667, 0.3333, 0.2227], ["Ga", 0.8333, 0.6667, 0.2227], ["Ga", 0.8333, 0.1667, 0.2227], ["N", 0.1667, 0.6667, 0.2365], ["N", 0.3333, 1.0, 0.2365], ["N", 0.1667, 0.1667, 0.2365], ["N", 0.3333, 0.5, 0.2365], ["N", 0.5, 0.8333, 0.2365], ["N", 0.5, 0.3333, 0.2365], ["N", 0.6667, 0.6667, 0.2365], ["N", 0.8333, 1.0, 0.2365], ["N", 0.6667, 0.1667, 0.2365], ["N", 0.8333, 0.5, 0.2365], ["N", 0.0, 0.8333, 0.2365], ["N", 1.0, 0.3333, 0.2365], ["H", 0.3333, 1.0, 0.2583], ["H", 0.1667, 0.1667, 0.2583], ["H", 0.3333, 0.5, 0.2583], ["H", 0.5, 0.8333, 0.2583], ["H", 0.6667, 0.6667, 0.2583], ["H", 0.6667, 0.1667, 0.2583], ["H", 0.8333, 0.5, 0.2583], ["H", 0.0, 0.8333, 0.2583], ["H", 1.0, 0.3333, 0.2583], ["O", 0.6463, 0.8253, 0.9575], ["Ti", 0.3208, 0.2026, 0.8406], ["O", 0.3548, 0.4271, 0.7512], ["O", 0.0071, 0.0113, 0.6411], ["N", 0.1801, 0.3442, 0.6441], ["O", 0.6333, 0.2778, 0.9568], ["O", 0.941, 0.2837, 0.8594], ["O", 0.4787, 0.5099, 0.9601], ["O", 0.7662, 0.4751, 0.7935], ["O", 0.6844, 0.0235, 0.7968], ["O", 0.8759, 0.0291, 0.6877], ["N", 0.1399, 0.3331, 0.9101], ["Zr", 0.677, 0.9467, 0.9099], ["Ti", 0.4568, 0.1364, 0.9386], ["Zr", 0.0008, 0.8389, 0.9358], ["N", 0.1376, 0.8002, 0.9574], ["O", 0.3473, 0.8497, 0.8114], ["O", 0.4553, 0.3785, 0.8565], ["Ti", 0.3578, 0.9643, 0.875], ["Ti", 0.8493, 0.1549, 0.7127], ["O", 0.1784, 0.1715, 0.6828], ["Ti", 0.3443, 0.3199, 0.6637], ["N", 0.7148, 0.1747, 0.6946], ["Zr", 0.2045, 0.6589, 0.8314], ["O", 0.463, 0.9724, 0.9598], ["O", 0.7081, 0.0006, 0.8673], ["Ti", 0.0683, 0.4274, 0.8916], ["Zr", 0.2663, 0.8138, 0.7686], ["Ti", 0.7943, 0.5626, 0.7589], ["N", 0.4859, 0.3891, 0.6902], ["Zr", 0.7344, 0.2114, 0.8707], ["O", 0.4667, 0.8215, 0.9063], ["Ti", 0.8571, 0.1558, 0.7791], ["O", 0.4457, 0.7186, 0.8484], ["O", 0.9671, 0.7407, 0.8978], ["O", 0.9878, 0.1419, 0.7962], ["O", 0.9771, 0.8694, 0.8325], ["O", 0.2656, 0.7799, 0.8686], ["O", 0.5152, 0.7627, 0.7931], ["Zr", 0.0473, 0.7217, 0.7092], ["O", 0.6967, 0.3526, 0.854], ["N", 0.1938, 0.8725, 0.6405], ["N", 0.6852, 0.6958, 0.6871], ["N", 0.4313, 0.5466, 0.9072], ["Ti", 0.6941, 0.1792, 0.657], ["O", 0.0029, 0.6072, 0.8467], ["O", 0.3337, 0.175, 0.6413], ["O", 0.4915, 0.504, 0.6409], ["N", 0.2121, 0.4953, 0.8013], ["O", 0.5201, 0.0524, 0.8528], ["Ti", 0.4832, 0.4998, 0.7235], ["Ti", 0.4907, 0.416, 0.8947], ["O", 0.6355, 0.1354, 0.9099], ["Ti", 0.3662, 0.6523, 0.8847], ["O", 0.0256, 0.5045, 0.6406], ["O", 0.1482, 0.845, 0.7427], ["Ti", 0.2806, 0.4839, 0.9365], ["Zr", 0.8458, 0.5562, 0.8784], ["O", 0.0482, 0.0226, 0.9091], ["O", 0.8179, 0.6792, 0.6418], ["O", 0.8623, 0.5645, 0.6933], ["Zr", 0.3003, 0.7914, 0.9378], ["Zr", 0.517, 0.6855, 0.6647], ["O", 0.3526, 0.5477, 0.6947], ["Ti", 0.8304, 0.8358, 0.668], ["O", 0.1795, 0.3238, 0.9636], ["Zr", 0.3481, 0.8677, 0.6657], ["N", 0.9001, 0.328, 0.9681], ["Ti", 0.3956, 0.5603, 0.7813], ["Ti", 0.3787, 0.7005, 0.7217], ["O", 0.438, 0.2324, 0.8108], ["Ti", 0.0303, 0.1732, 0.6651], ["Zr", 0.0489, 0.4763, 0.7682], ["O", 0.4822, 0.8214, 0.6886], ["O", 0.638, 0.5069, 0.7388], ["Zr", 0.6001, 0.4204, 0.8211], ["O", 0.9505, 0.5619, 0.7434], ["O", 0.4541, 0.8854, 0.7455], ["O", 0.004, 0.9967, 0.9628], ["O", 0.6837, 0.3422, 0.6434], ["N", 0.5262, 0.6936, 0.7405], ["O", 0.7421, 0.8124, 0.9069], ["N", 0.2503, 0.0347, 0.8608], ["Zr", 0.1452, 0.4901, 0.6679], ["O", 0.6734, 0.526, 0.9046], ["O", 0.3377, 0.6782, 0.6416], ["Zr", 0.038, 0.164, 0.9364], ["O", 0.4396, 0.2535, 0.9109], ["O", 0.9425, 0.2863, 0.7458], ["O", 0.3166, 0.6433, 0.9626], ["O", 0.8412, 0.1226, 0.9295], ["O", 0.8216, 0.6889, 0.9583], ["O", 0.768, 0.0238, 0.7448], ["Zr", 0.0528, 0.9986, 0.865], ["Zr", 0.6969, 0.5113, 0.6713], ["N", 0.8743, 0.3977, 0.9026], ["O", 0.0019, 0.8553, 0.6858], ["O", 0.6822, 0.8352, 0.6411], ["O", 0.7572, 0.6043, 0.843], ["O", 0.8655, 0.7288, 0.7749], ["N", 0.2377, 0.6311, 0.7498], ["O", 0.5227, 0.0202, 0.6419], ["O", 0.195, 0.5031, 0.8595], ["O", 0.3386, 0.1439, 0.9622], ["O", 0.8446, 0.1746, 0.6404], ["Ti", 0.7914, 0.2802, 0.9354], ["O", 0.0904, 0.6663, 0.7945], ["Zr", 0.5489, 0.9059, 0.829], ["Zr", 0.6429, 0.6609, 0.9371], ["Zr", 0.9203, 0.6908, 0.815], ["O", 0.5045, 0.5147, 0.8015], ["O", 0.3347, 0.9735, 0.9141], ["O", 0.2865, 0.9733, 0.6899], ["Zr", 0.0732, 0.3108, 0.826], ["Ti", 0.1705, 0.9924, 0.665], ["N", 0.1468, 0.1876, 0.844], ["Ti", 0.5992, 0.8674, 0.7603], ["N", 0.2113, 0.5927, 0.9129], ["O", 0.193, 0.6824, 0.6909], ["O", 0.9211, 0.3281, 0.7994], ["O", 0.0147, 0.306, 0.6893]]}, "definitions": "The barrier for holes is the channel's valence edge less the insulator's, and that for electrons is the insulator's conduction edge less the channel's. By our own rule, the glass's valence edge passes over one filled level for every 20 anions, which in oxides usually puts it 0.2 to 0.7 eV under the highest, and with nitrogen can put it further. Its conduction edge passes over up to as many empty levels that are spread over fewer than ten atoms.", "run_times": ["r²SCAN and HSE06 on the channel's crystal (4 atoms): 11 s on 16 vCPUs (Intel Xeon).", "melt, quench and vibrations of the glass with PET-MAD, 6 runs (107 atoms): 2,692 to 2,924 s each on 4 vCPUs (AMD EPYC).", "r²SCAN relaxation of the glass in the DFT code, 6 runs (107 atoms): 212 to 533 s each on 16 vCPUs (AMD EPYC, Intel Xeon).", "levels of the glass in the DFT code, once with HSE06 and twice with dielectric-dependent PBE0, 6 runs (107 atoms): 325 to 610 s each on 16 vCPUs (AMD EPYC, Intel Xeon).", "melt and quench of the insulator on the channel with PET-MAD, 10 runs (289 atoms): 1,182 to 1,718 s each on 16 vCPUs (AMD EPYC).", "r²SCAN relaxation of the stack in the DFT code, 10 runs (379 atoms): 376 to 1,100 s each on 16 vCPUs (AMD EPYC, Intel Xeon)."]}